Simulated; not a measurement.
{"title": "Self-diffusion of Al in TiAl₃, by Al vacancies", "series": ["Guests in TiAl₃, on the Al site"], "method": "Plane-wave PAW DFT in our DFT code, in a neutral periodic cell of the ideal crystal, of fixed size, at 0 K, with no zero-point energy or spin–orbit coupling. The learned potential PET-MAD-S 1.6 proposed starting structures, and gives none of the values. r²SCAN relaxed them with quicker settings: a 2×2×2 k-mesh, a smearing of 0.2 eV, coarser grids, larger cores for a host's late metals, and plane waves that fade out around 390 eV. r²SCAN's energies are single points at those structures, on a 6×6×5 mesh (interpolated from a coarser one) with that cutoff at 390 eV and a search for lower electronic and magnetic states, and are extrapolated from a smearing of 0.1 eV to none. PBEsol, RPBE and optB86b-vdW gave single points on the coarse mesh, with spin only where r²SCAN has moments and with those structures stretched to each one's own lattice, and take r²SCAN's correction for the mesh.", "search": "The potential found 22 forms and tried 59 paths between them. r²SCAN then made 17 relaxations, screened the saddles that could matter by single points, and made 10 climbing-image elastic bands, from bent starts. No saddle's vibrations were calculated. The search allows one vacancy, within 5.2 Å of the guest, and at most one host atom on a wrong site, so it leaves out clusters of vacancies. This is diffusion through the perfect lattice, while in a real film grain boundaries are often much faster.", "definitions": "The guest is one marked atom of the host's. The migration barrier is the highest saddle of the lowest path found on which the guest can travel without end, over the defect's lowest form. The activation energy also has the cost of making the vacancy. A removed host atom goes to a reservoir at either of two limits. Each is where the host meets that pure element (hexagonal close-packed Ti; face-centred cubic Al) or, if that comes first, where the other element's vacancies cost nothing. Each method has its own limits, which are named as in r²SCAN. These are outer bounds, which ignore antisites, the host's other compounds and any that the guest would form. A relaxation volume is by how much the defect would swell the crystal at a fixed shape (which the bulk modulus also assumes), and directions are on the conventional cell's three axes.", "known_errors": "Against measurements, the main method's activation energies with equilibrium vacancies, taken at a pure element's chemical potential or midway between the two and not at these records' narrower limits, were 51% off on average (2.25 eV, and at worst 101% too high, for Mo in MoSi₂) for 10 cases in TiC, ZrC, NbC, NiAl, MoSi₂, TiSi₂, CoSi₂ and TiN, and 9 were too high. That misses our mark for the values. The other functionals erred alike. The cell's size and the search's limits explain a part. The rest, which wasn't tested, is probably that real samples are off stoichiometry, and diffuse by clusters of defects or along boundaries. So diffusion in a real film may be many decades faster. The barrier wasn't checked apart from the other terms. In tests, a final mesh 1.6 times as dense moved 9 barriers by 0.01 eV on average (0.4% of their size, and 0.03 eV at most), and 21 vacancies' formation energies by 0.03 eV on average (1.4% of their size, and 0.13 eV at most). Cells of twice the size moved 14 barriers by 0.09 eV on average (3.0% of their size, and 0.39 eV at most), and 12 vacancies' formation energies by 0.07 eV on average (2.3% of their size, and 0.29 eV at most). VASP in our DFT code's place moved 7 barriers by 0.01 eV on average (0.3% of their size, and 0.02 eV at most), and 4 vacancies' formation energies by 0.01 eV on average (0.3% of their size, and 0.02 eV at most). The search can miss a lower path or form. Of 53 routes that a test searched again, twice as hard and with other potentials, 4 ended with a saddle or a resting form over 0.1 eV lower, and 2 with one that much higher, by up to 23% of the barrier. ", "doubts": ["Some of these results are doubtful; see the notes after them."], "host": {"name": "TiAl₃", "structure": "TiAl₃ type", "space_group": "I4/mmm (139)", "r²SCAN lattice constants, Å": [3.825, 3.825, 8.56], "r²SCAN bulk modulus, GPa": 115, "supercell": "108 sites, at least 11.48 Å from their images", "formation energy, eV per atom": {"r²SCAN": -0.43, "PBEsol": -0.4, "RPBE": -0.39, "optB86b-vdW": -0.4}, "r²SCAN mean Bader charges, e": {"Ti": 0.9, "Al": -0.3}, "r²SCAN chemical potentials, in eV from the pure elements'": {"Ti-rich": {"Ti": 0.0, "Al": -0.58}, "Al-rich": {"Ti": -1.74, "Al": 0.0}}}, "values": {"migration barrier, eV": {"r²SCAN": 0.93, "PBEsol": 0.73, "RPBE": 0.78, "optB86b-vdW": 0.7}, "vacancy's formation energy, eV": {"against pure Al": {"r²SCAN": 2.54, "PBEsol": 2.55, "RPBE": 2.28, "optB86b-vdW": 2.44}, "Ti-rich": {"r²SCAN": 1.97, "PBEsol": 2.02, "RPBE": 1.76, "optB86b-vdW": 1.9}, "Al-rich": {"r²SCAN": 2.54, "PBEsol": 2.55, "RPBE": 2.28, "optB86b-vdW": 2.44}}, "activation energy with equilibrium vacancies, eV": {"Ti-rich": {"r²SCAN": 2.89, "PBEsol": 2.75, "RPBE": 2.54, "optB86b-vdW": 2.6}, "Al-rich": {"r²SCAN": 3.47, "PBEsol": 3.29, "RPBE": 3.06, "optB86b-vdW": 3.13}}, "directions": "That barrier is for travel within the (0 0 1) plane or any equivalent. A vacancy that goes further than 5.2 Å from the guest wasn't tried, and might open more directions at that barrier.", "migration barrier in all three dimensions (an upper bound), eV": {"r²SCAN": 1.33, "PBEsol": 1.17, "RPBE": 1.14, "optB86b-vdW": 1.1}, "agreement": "r²SCAN, PBEsol, RPBE and optB86b-vdW put the migration barrier from 0.70 to 0.93 eV, a spread of 25% of r²SCAN's value."}, "rates": {"about": "Each is log₁₀ of a rate in s⁻¹, as ν exp(−E/kT) with that functional's energy. ν is 4.1 THz, the frequency in a sine-shaped well of the limiting hop's r²SCAN height, length and mass. That leaves out the entropy and the number of equivalent hops, which can add two or more decades, and an error of 0.1 eV is 0.75 decades at 400 °C.", "one vacancy's passages over the highest saddle": {"100 °C": {"r²SCAN": 0.1, "PBEsol": 2.7, "RPBE": 2.1, "optB86b-vdW": 3.2}, "400 °C": {"r²SCAN": 5.7, "PBEsol": 7.1, "RPBE": 6.8, "optB86b-vdW": 7.4}, "800 °C": {"r²SCAN": 8.3, "PBEsol": 9.2, "RPBE": 9.0, "optB86b-vdW": 9.3}}}, "the lowest form, in r²SCAN": {"form": "The guest is on a site of Al, 0.0 Å from its centre. Empty site: Al (4.8 Å from the guest).", "guest's nearest atoms' distances, Å": {"Al": [2.7, 2.7, 2.71, 2.71, 2.86, 2.87, 2.87, 2.88], "Ti": [2.86, 2.87, 2.87, 2.87]}, "guest's Bader charge, e": -0.31, "guest's Bader volume, Å³": 16.9, "guest's moment, μB": 0.0, "relaxation volume, Å³": -1.8, "atoms around the guest (x y z from it, Å)": "Al 1.91 1.91 0.00; Al 1.91 -1.91 0.00; Al -1.92 -1.92 0.00; Al -1.93 1.91 0.02; Al -1.92 0.00 -2.12; Ti -1.90 -0.01 2.14; Al 1.91 0.00 -2.14; Ti 1.91 0.01 2.14; Ti 0.00 1.91 -2.14; Al -0.03 1.91 2.14; Ti 0.00 -1.91 -2.14; Al 0.01 -1.92 2.14"}, "the highest saddle, in r²SCAN": {"on a hop in which": "an atom of Al moves 2.63 Å", "that atom's nearest atoms' distances, Å": {"Ti": [2.63, 2.63], "Al": [2.63, 2.64, 2.93, 2.93, 2.94, 2.94]}, "guest's nearest atoms' distances, Å": {"Al": [2.67, 2.71, 2.77, 2.81, 2.9, 2.92, 2.92, 2.94], "Ti": [2.84, 2.86, 2.91, 2.92]}, "guest's Bader charge, e": -0.26, "guest's Bader volume, Å³": 17.5, "guest's moment, μB": 0.0, "relaxation volume, Å³": -1.1, "atoms around the guest (x y z from it, Å)": "Al -1.89 1.89 0.00; Al 1.85 -1.98 0.01; Al -1.95 -1.97 0.00; Al 1.85 -0.06 -2.11; Ti 1.85 -0.08 2.16; Ti -0.09 1.81 -2.22; Al -1.98 -0.09 -2.12; Ti -1.96 -0.07 2.15; Ti -0.05 -1.99 -2.14; Al -0.05 1.84 2.27; Al -0.06 -1.99 2.14; Al 0.90 2.79 0.00"}, "path": {"about": "Energies here are r²SCAN's with the quicker settings, over form A, which is the lowest with the final ones. These hops can be repeated without end, and each round advances the guest by 1.91 Å along [0 1 0] on average.", "forms": {"A": {"energy, eV": 0.0, "form": "The guest is on a site of Al, 0.0 Å from its centre. Empty site: Al (4.8 Å from the guest)."}, "B": {"energy, eV": 0.31, "form": "The guest is on a site of Al, 0.04 Å from its centre. Empty site: Al (2.7 Å from the guest)."}, "C": {"energy, eV": 0.31, "form": "The guest is on a site of Al, 0.01 Å from its centre. Empty site: Al (3.8 Å from the guest)."}}, "hops": [{"from": "B", "to": "C", "in which": "an atom of Al moves 2.63 Å", "top, eV": 0.97}, {"from": "C", "to": "B", "in which": "an atom of Al moves 2.63 Å", "top, eV": 0.97}, {"from": "B", "to": "B", "in which": "the guest moves 2.63 Å", "top, eV": 0.96}]}, "notes_on_the_results": {"doubts": ["A host atom's hop limits the path, and atoms can take wrong sites well under its top. Cycles with two host atoms on wrong sites weren't tried, so the barrier is an upper bound."]}, "run_times": ["r²SCAN relaxation of the perfect supercell, in our DFT code (108 atoms): 36 s on 16 vCPUs (AMD EPYC).", "r²SCAN single points at the full cutoff, on the fine mesh with a search for lower electronic states, and on the coarse mesh, in our DFT code, 9 runs (107 to 108 atoms): 503 to 1,082 s each on 16 vCPUs (AMD EPYC).", "single points in PBEsol, RPBE, optB86b-vdW, in our DFT code, 3 runs (107 to 108 atoms): 55 to 1,306 s each on 8 vCPUs (AMD EPYC).", "relaxations of a reference crystal or molecule in each functional, in our DFT code, 6 runs (2 to 4 atoms): 5 to 43 s each on 8 vCPUs (AMD EPYC).", "a search for forms and paths with the learned potential PET-MAD-S 1.6, which only proposes structures (107 atoms): 461 s on 8 vCPUs (Intel Xeon).", "a stretch of the search for the lowest path, which is many r²SCAN relaxations and elastic bands, in our DFT code (107 atoms): 1,195 s on 16 vCPUs (AMD EPYC).", "a search for single sites' forms with the learned potential PET-MAD-S 1.6, which only proposes structures (107 atoms): 367 s on 4 vCPUs (Intel Xeon).", "r²SCAN relaxations of one site, in our DFT code (107 atoms): 139 s on 8 vCPUs (AMD EPYC)."]}